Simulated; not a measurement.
{"formula": "LaIn2Bi2", "space_group": "Cmcm", "property": "plasma frequency and Fermi velocity", "method": {"name": "r²SCAN+rVV10", "program": "The DFT code and BoltzTraP2 26.3.1", "known_error": "In our tests on 28 metals, its plasma frequencies missed the measured ones by 13% in the median and were mostly too high, most of all in the magnets Fe and FeSn, at 1.7 and 2.6 times the measured."}, "notes": ["BoltzTraP2 interpolated the bands from 16881 irreducible k-points. The sums over the Fermi surface are at 300 K, without spin–orbit coupling. The plasma frequency is Drude's, unscreened. All electrons are taken to have one mean free path λ, which isn't calculated. Correlations that make electrons heavier are left out."], "structure": {"cell": {"a": 4.678, "b": 27.748, "c": 4.55}, "sites": [["La", "4c", 0, 0.1559, 0.25], ["In", "4c", 0, 0.5442, 0.25], ["In", "4c", 0, 0.957, 0.25], ["Bi", "4c", 0, 0.3679, 0.25], ["Bi", "4c", 0, 0.7498, 0.25]], "relaxed_in": "r²SCAN+rVV10", "starting_structure": "a calculated one from the Alexandria database"}, "values": {"plasma_frequency_eV": 4.25, "rms_fermi_velocity_1e5_m_per_s": 7.13, "resistivity_times_mean_free_path_1e-16_ohm_m2": 21.6, "lowest_plasma_frequency_eV": 2.2, "highest_plasma_frequency_eV": 5.3, "resistivity_times_mean_free_path_along_best_axis_1e-16_ohm_m2": 14.6, "resistivity_times_mean_free_path_along_worst_axis_1e-16_ohm_m2": 62.7}, "ground_state": {"method": "r²SCAN+rVV10", "program": "dft", "energy_above_hull_meV_per_atom": 23, "magnetic_order": "none"}, "notes_on_the_results": {"notes": ["The plasma frequency is 5.30 eV along c, 4.62 along a and 2.20 along b, with a root mean square of 4.25. On their own k-mesh, these sums have 0.40 states per eV and atom at the Fermi level.", "The resistivity times λ is 14.6 × 10⁻¹⁶ Ω m² along c, 18.3 along a and 62.7 along b, with a harmonic mean of 21.6."]}, "run_times": {"this_property": ["r²SCAN+rVV10 single point with band energies, 23 runs (10 atoms, 144 k-points): from 11 s (bands at 60 k-points) to 93 s (bands at 2,110 k-points) on 16 vCPUs (AMD EPYC), summing to 21 min.", "BoltzTraP2, band interpolation and Boltzmann transport, 5 runs (10 atoms): from 3 s (6 bands, 144 irreducible k-points) to 31 s (6 bands, 2,256 irreducible k-points) on 4 vCPUs (AMD EPYC), summing to 56 s.", "BoltzTraP2, band interpolation and Boltzmann transport, 2 runs (10 atoms, 6 bands): 1.9 min (6,061 irreducible k-points) and 27 min (16,881 irreducible k-points) on 32 vCPUs (Intel Xeon).", "Together these used 21 vCPU-hours."]}}